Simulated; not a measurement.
{"formula": "Au2PuBr6", "space_group": "C2/c", "property": "Bader charges", "method": {"name": "r²SCAN+rVV10, with Bader's analysis of the density", "program": "our DFT code", "known_error": "In our tests on over 100 crystals, our DFT code's and VASP's mean charges of an element differed by 0.01 e in the median, and by about 0.3 e at most, in perchlorates, where our DFT code's match a calculation with all the electrons."}, "notes": ["Sites are numbered by element in the order of the structure's list, and are given only where an element's atoms differ by 0.05 e or more.", "A Bader charge is not an oxidation state: in a salt it's usually smaller, and in an alloy it also counts how the atoms share the space.", "Our own script averages the atoms' charges, and gives any maximum of the density on a bond between two like atoms of a non-metal or metalloid to those atoms.", "Electrons between the atoms, as in an electride, count as an atom's unless the density has a maximum there.", "The values leave out spin–orbit coupling.", "The remaining notes are on the crystal's structure and ground state.", "A partly filled 5f shell has several states in r²SCAN, and a calculation can end in one that is up to 0.1 eV per atom above the lowest, with another gap and another ranking of the magnetic orders.", "r²SCAN puts the filled 5f levels of plutonium too high and the empty ones too low, which can close a gap.", "Without a U, r²SCAN+rVV10 can turn an insulating oxide or halide with moments into a metal.", "r²SCAN+rVV10 can give a metal moments that are too large, or that the real one lacks, and can choose the wrong order."], "caution": "The crystal's structure or ground state is in some doubt; see the notes after the results.", "values": {"mean_charges_e": {"Au": 0.25, "Pu": 2.04, "Br": -0.42}, "charges_of_unlike_sites_e": {"Br1": -0.56, "Br2": -0.19, "Br3": -0.52}, "mean_basin_volumes_Å3": {"Au": 27.0, "Pu": 19.7, "Br": 34.9}}, "structure": {"cell": {"a": 13.024, "b": 13.009, "c": 6.766, "beta": 98.58}, "sites": [["Au", "8f", 0.1122, 0.003, 0.3298], ["Pu", "4e", 0, 0.3983, 0.25], ["Br", "8f", 0.1218, 0.4342, 0.6266], ["Br", "8f", 0.1227, 0.1336, 0.589], ["Br", "8f", 0.1276, 0.2641, 0.1159]], "relaxed_in": "r²SCAN+rVV10", "starting_structure": "a calculated one from the Alexandria database"}, "ground_state": {"method": "r²SCAN+rVV10", "program": "our DFT code", "energy_above_hull_meV_per_atom": 72, "magnetic_order": "antiferromagnetic", "kind_of_order_is_decided_in_this_method": false}, "notes_on_the_results": {"notes": ["The remaining notes are on the crystal's structure and ground state.", "The crystal's relaxation moved far from the starting structure.", "The ground state's moments on plutonium are the spins alone, without the orbital moments that spin–orbit coupling brings. The real moments on plutonium, and their order, may be quite different, or they may vanish.", "The magnetic order is undecided, since the lowest states are too close to rank with confidence."]}, "run_times": {"this_property": ["Our DFT code, r²SCAN+rVV10 single point with Bader charges (36 atoms, 96 k-points, spin-polarised): 4.3 min on 16 vCPUs (AMD EPYC)."]}}